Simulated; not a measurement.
{"formula": "Li4Ca3Si2N6", "space_group": "C2/m", "property": "effective masses", "method": {"name": "r²SCAN without spin–orbit coupling or phonons, as the bare bands' conductivity masses, averaged over each edge's carriers at 300 K", "program": "The DFT code and BoltzTraP2 26.3.1", "known_error": "In our tests against HSE06 with spin–orbit coupling, r²SCAN's mean masses were 8% off for the electrons of 12 semiconductors and 13% off for the holes of nine, which were mostly too light."}, "notes": ["A carrier's mass is the harmonic mean over directions.", "The distance to the next band is the least at one k-point, among the states within 0.1 eV of the edge.", "Coordinates of k are in the reciprocal axes of the conventional cell.", "The remaining notes are on the crystal's structure and ground state.", "The gap in r²SCAN is typically 20 to 30% too narrow, by our tests."], "values": {"electron_mass_mₑ": 0.72, "electron_masses_by_direction_mₑ": {"along b": 0.34, "at 6° from the normal to the ab plane": 1.2, "at 6° from a": 3.1}, "electron_density_of_states_mass_mₑ": 1.1, "effective_density_of_conduction_states_at_300_K_per_cm3": 2.9e+19, "conduction_bottom_at": "zone-boundary point k = (0, 1, 0)", "distance_to_the_next_conduction_band_eV": 1.09, "hole_mass_mₑ": 0.94, "hole_masses_by_direction_mₑ": {"along b": 0.55, "at 4° from [10−1]": 0.85, "at 2° from [101]": 4.6}, "hole_density_of_states_mass_mₑ": 2.0, "effective_density_of_valence_states_at_300_K_per_cm3": 7.3e+19, "valence_top_at": "near k = (0.28, 1, 0.41)", "distance_to_the_next_valence_band_eV": 0.21}, "structure": {"cell": {"a": 5.775, "b": 9.679, "c": 5.958, "beta": 90.55}, "sites": [["Li", "8j", 0.1394, 0.3244, 0.8744], ["Ca", "2a", 0, 0, 0], ["Ca", "4h", 0, 0.1855, 0.5], ["Si", "4i", 0.3818, 0, 0.6693], ["N", "4i", 0.3071, 0, 0.3676], ["N", "8j", 0.2146, 0.3506, 0.2093]], "relaxed_in": "r²SCAN", "starting_structure": "a calculated one from the Materials Project"}, "ground_state": {"method": "r²SCAN", "program": "dft", "energy_above_hull_meV_per_atom": 0, "magnetic_order": "none"}, "run_times": {"this_property": ["r²SCAN single point with band energies, 5 runs (15 atoms, 60 k-points): from 7 s (bands at 90 k-points) to 16 s (bands at 320 k-points) on 16 vCPUs (AMD EPYC), summing to 59 s.", "r²SCAN single point with band energies (15 atoms, 60 k-points, bands at 1 k-point): 10 s on 4 vCPUs (AMD EPYC).", "BoltzTraP2, band interpolation and Boltzmann transport (15 atoms, 3 bands, 598 irreducible k-points): 7 s on 4 vCPUs (Intel Xeon).", "Together these used 17 vCPU-minutes."]}}